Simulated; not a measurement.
{"formula": "Nd2TiO5", "space_group": "Pnma", "property": "Bader charges", "method": {"name": "r²SCAN, with Bader's analysis of the density", "program": "our DFT code", "known_error": "In our tests on ten compounds of lanthanides with 4f in the core, our DFT code's charge on the lanthanide was 0.03 to 0.08 e higher than VASP's, and no other element's differed by more."}, "notes": ["Sites are numbered by element in the order of the structure's list, and are given only where an element's atoms differ by 0.05 e or more.", "A Bader charge is not an oxidation state: in a salt it's usually smaller, and in an alloy it also counts how the atoms share the space.", "Our own script averages the atoms' charges, and gives any maximum of the density on a bond between two like atoms of a non-metal or metalloid to those atoms.", "The remaining notes are on the crystal's structure and ground state.", "Nd is calculated as trivalent, with its 4f electrons held in the core, so their moment and levels are left out. Its PAW file is pslibrary's, regenerated with an added f projector that was set by agreement with VASP.", "The gap in r²SCAN is usually too narrow, but the 4f levels that are left out, above all Pr's and Tb's, can really lie inside a wide gap, and make the real one narrower still."], "values": {"mean_charges_e": {"Nd": 2.23, "Ti": 2.27, "O": -1.34}, "charges_of_unlike_sites_e": {"O1": -1.27, "O2": -1.34, "O3": -1.33, "O4": -1.34, "O5": -1.45}, "mean_basin_volumes_Å3": {"Nd": 16.6, "Ti": 7.8, "O": 15.5}}, "structure": {"cell": {"a": 10.756, "b": 3.841, "c": 11.484}, "sites": [["Nd", "4c", 0.1056, 0.25, 0.2198], ["Nd", "4c", 0.1379, 0.25, 0.556], ["Ti", "4c", 0.1828, 0.25, 0.8757], ["O", "4c", 0.0223, 0.25, 0.841], ["O", "4c", 0.223, 0.25, 0.0355], ["O", "4c", 0.2644, 0.25, 0.3784], ["O", "4c", 0.2667, 0.25, 0.7299], ["O", "4c", 0.4913, 0.25, 0.1039]], "relaxed_in": "r²SCAN", "starting_structure": "a measured one from the Crystallography Open Database"}, "ground_state": {"method": "r²SCAN", "program": "our DFT code", "energy_above_hull_meV_per_atom": 0, "magnetic_order_without_4f_moments": "none"}, "run_times": {"this_property": ["Our DFT code, r²SCAN single point with Bader charges (32 atoms, 90 k-points): 22 s on 16 vCPUs (AMD EPYC)."]}}